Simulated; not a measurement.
{"formula": "BaCu2RhF8", "space_group": "C2/m", "property": "magnetic ordering temperature, exchange couplings and magnons", "method": {"name": "r²SCAN linear response, with a classical Monte Carlo", "program": "The DFT code and UppASD 6.0.2", "known_error": "Our tests had too few crystals with such spins to give its error, but a weak ferromagnet's temperature can be over ten times too high."}, "notes": ["These values belong to the calculated collinear order, which may well not be the real one, and another order would have others.", "The spins are turned slightly, with all the electrons free to relax, and the energy is mapped on E = −Σ J e·e over pairs of unit vectors, so a positive J favours parallel spins.", "The response is on a k-mesh of 605 points, with 132 empty bands and a smearing of 0.1 eV.", "The response leaves out the U with which the crystal was relaxed.", "The Curie–Weiss temperature is much rougher than an ordering temperature, and can have the wrong sign where couplings compete.", "The remaining notes are on the crystal's structure and ground state.", "r²SCAN+U can choose the wrong magnetic order, or give one to a crystal that really has none."], "caution": "Some of these results are doubtful; see the notes after them.", "values": {"curie_temperature_K": null}, "structure": {"cell": {"a": 8.061, "b": 5.446, "c": 7.857, "beta": 94.02}, "sites": [["Ba", "2a", 0, 0, 0], ["Cu", "4i", 0.3289, 0, 0.6997], ["Rh", "2c", 0, 0, 0.5], ["F", "4i", 0.241, 0, 0.4694], ["F", "4i", 0.3229, 0, 0.9392], ["F", "8j", 0.0197, 0.2354, 0.6936]], "relaxed_in": "r²SCAN+U (U = 3 eV on Cu)", "starting_structure": "a calculated one from the Alexandria database"}, "ground_state": {"method": "r²SCAN+U", "program": "dft", "energy_above_hull_meV_per_atom": 166, "magnetic_order": "ferromagnetic", "kind_of_order_is_decided_in_this_method": false}, "notes_on_the_results": {"notes": ["This response gave KCuF₃ over four times its measured temperature, so for a fluoride with spins on Cu none of the figures below is given as a value.", "An oxide or a halide without a gap is often a false metal, whose couplings can be far from the real crystal's.", "In this calculation it is a metal. Its spins are Cu 0.50 μB, with what they induce around them.", "The chief couplings in meV, each with the first atom's number of such neighbours: Cu–Cu +1.50 (2 at 4.28 Å), +0.11 (1 at 4.32 Å), +3.29 (4 at 4.86 Å), +0.07 (2 at 5.67 Å), +3.17 (1 at 5.97 Å).", "All of one atom's couplings add up to: Cu +19.7 meV. The model fades them out between 7 and 14 Å, and each sum is of the faded ones, though the chief couplings are given whole.", "In the model this order is stable against every small turn, so no spiral, canting or other order lies lower.", "In a classical Monte Carlo (UppASD) it orders at 49 K, against 76 K in mean field. Moments this small change their size as they turn, which the model leaves out, so the temperatures may be wrong by a factor of two or more. The Curie–Weiss temperature is +76 K.", "Magnons, by UppASD's linear spin-wave theory without anisotropy: their band is 134 meV wide, and the stiffness D of ħω = Dq² is 166 meV Å², the geometric mean of three principal values that run from 38 to 480. That is an exchange stiffness A of 0.39 pJ/m. The higher magnons would be broadened by the electrons' spin flips. The model holds these small moments at a fixed size, so its magnons may be far off.", "The remaining notes are on the crystal's structure and ground state.", "The magnetic order is undecided, since the lowest states are too close to rank with confidence.", "The ground state's Fermi level lies about 0.4 eV above a gap of about 0.8 eV, with 1 electron between them for every 12 atoms, and about 0.2 eV below a gap of about 1.1 eV, with 1 hole between them for every 12 atoms.", "The crystal comes out as a metal with its U, which suits insulators: a U favours moments, and an order of charges or orbitals that would open a gap can be missed."]}, "run_times": {"this_property": ["r²SCAN single point (12 atoms, 96 k-points, spin-polarised, light settings): 32 s on 4 vCPUs (AMD EPYC).", "r²SCAN single point with exchange couplings (12 atoms, 605 k-points, spin-polarised): 30 min on 16 vCPUs (AMD EPYC).", "UppASD, classical Heisenberg Monte Carlo temperature scan with the model's ground state and spin waves (2 spins and 133 couplings per cell, supercells of some thousands of spins): 16 s on 16 vCPUs (Intel Xeon).", "Together these used 8.1 vCPU-hours."]}}